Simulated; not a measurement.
{"formula": "Sr2MgSi2O7", "space_group": "P-42_1m", "property": "band gap", "method": {"name": "HSE06, without phonons or spin–orbit coupling, but for the values that name the coupling", "program": "dft"}, "caution": "The crystal's structure or ground state is in some doubt; see the notes after the results.", "structure": {"cell": {"a": 8.013, "c": 5.163}, "sites": [["Sr", "4e", 0.1654, 0.6654, 0.4922], ["Mg", "2a", 0, 0, 0], ["Si", "4e", 0.3612, 0.8612, 0.0561], ["O", "2c", 0, 0.5, 0.837], ["O", "4e", 0.3601, 0.8601, 0.7454], ["O", "8f", 0.0794, 0.1899, 0.8019]], "relaxed_in": "r²SCAN", "starting_structure": "a measured one from the Crystallography Open Database"}, "values": {"band_gap_eV": 6.32, "gap_type": "indirect", "valence_top_at": "Z", "conduction_bottom_at": "Γ", "least_direct_gap_eV": 6.62, "least_direct_gap_at": "Γ", "band_gap_with_spin_orbit_eV": 6.32}, "measured": ["The measured optical gap is about 7 eV, between 10 K and room temperature, from the excitation spectra of Eu²⁺, taken here to be of the form with space group P-42_1m (Hölsä et al., ECS Transactions, 2008).", "A measured optical gap includes the effect of vibrations, which usually narrow it, by as much as 1 eV in the widest gaps. The exciton's binding lowers it too, and only some calculations include that. It can lie above a calculated one where the gap is indirect or forbidden, or where it is read from a Tauc plot, which depends on the kind of transition that is assumed.", "Measured: optical gap 7.29 eV (powder, 10 K, host exciton peak in synchrotron VUV excitation spectrum).", "Measured: optical gap 7.0 eV (roughly, between 10 K and room temperature, from the excitation spectra of Eu²⁺)."], "ground_state": {"method": "r²SCAN", "program": "dft", "energy_above_hull_meV_per_atom": 0, "band_gap_eV": 5.26, "magnetic_order": "none"}, "notes_on_the_results": {"notes": ["Spin–orbit coupling doesn't change the gap in r²SCAN on this structure, and so is taken not to change HSE06's.", "The remaining notes are on the crystal's structure and ground state.", "Learned potentials relaxed some other structures of this formula and put them higher, and DFT didn't calculate them, so one may still be lower."], "on_the_method": {"known_error": "In our tests on 19 crystals other than halides to which it gave over 6 eV, HSE06 missed the measured gap, mostly an edge of absorption, by 0.65 eV on average, and was usually too narrow."}}, "run_times": {"this_property": ["HSE06 single point (24 atoms, 16 k-points): 44 s on 16 vCPUs (AMD EPYC).", "r²SCAN+SOC single point with band energies (24 atoms, 24 k-points, with a search for the band edges): 9.7 min on 16 vCPUs (AMD EPYC).", "Together these used 2.8 vCPU-hours.", "Of these, the runs added for a study of the band edges with spin–orbit coupling used 2.6 vCPU-hours."]}}